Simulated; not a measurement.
{"formula": "Ca2AgBi", "space_group": "P4/mmm", "property": "Bader charges", "method": {"name": "r²SCAN+rVV10, with Bader's analysis of the density", "program": "our DFT code", "known_error": "In our tests on over 100 crystals, our DFT code's and VASP's mean charges of an element differed by 0.01 e in the median, and by about 0.3 e at most, in perchlorates, where our DFT code's match a calculation with all the electrons."}, "notes": ["A Bader charge is not an oxidation state: in a salt it's usually smaller, and in an alloy it also counts how the atoms share the space.", "Our own script averages the atoms' charges, and gives any maximum of the density on a bond between two like atoms of a non-metal or metalloid to those atoms.", "Electrons between the atoms, as in an electride, count as an atom's unless the density has a maximum there.", "The values leave out spin–orbit coupling."], "caution": "The crystal's structure or ground state is in some doubt; see the notes after the results.", "structure": {"cell": {"a": 5.179, "c": 4.054}, "sites": [["Ca", "2e", 0, 0.5, 0.5], ["Ag", "1a", 0, 0, 0], ["Bi", "1c", 0.5, 0.5, 0]], "relaxed_in": "r²SCAN+rVV10", "starting_structure": "a calculated one from the Alexandria database"}, "values": {"mean_charges_e": {"Ca": 1.35, "Ag": -1.11, "Bi": -1.58}, "mean_basin_volumes_Å3": {"Ca": 15.2, "Ag": 34.6, "Bi": 43.8}}, "ground_state": {"method": "r²SCAN+rVV10", "program": "our DFT code", "energy_above_hull_meV_per_atom": 128, "magnetic_order": "none"}, "notes_on_the_results": {"notes": ["The remaining notes are on the crystal's structure and ground state.", "Another structure of this formula, one from the Materials Project in space group Fm-3m, lies 34 meV per atom below the crystal."]}, "run_times": {"this_property": ["Our DFT code, r²SCAN+rVV10 single point with Bader charges (4 atoms, 1,944 k-points): 14 s on 4 vCPUs (AMD EPYC)."]}}